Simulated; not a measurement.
{"formula": "MgGeN2", "space_group": "Pna2_1", "property": "point defect", "of": {"defect": "N vacancy", "site": ["N", "4a", 0.1006, 0.1439, 0.406]}, "method": {"name": "r²SCAN supercell at one k-point, searched from several starting structures in PBEsol, corrected for its size, and set against HSE06's band edges", "program": "VASP 6.6.1, with our DFT code for the band edges and the permittivity, and pydefect 0.10.1 for the correction", "known_error": "Seven anion vacancies' levels were 0.6 eV from measured ones on average; formation energies were 0.5 eV off for Schottky and Frenkel pairs, nearly all in halides, and a like calculation of neutral oxygen vacancies was 0.8 eV off."}, "notes": ["Charges from +3 to −1 were calculated, in a supercell of 64 atoms whose images lie 10.0 Å apart. There, at one mean-value k-point, away from Γ, VASP relaxed twelve defect structures with PBEsol, and then, with r²SCAN, the best at each charge that the defect held. A relaxation stops, often at its first step in the second functional, once it is predicted to gain under 4 meV more in the first or 8 meV in the second, and that gain is counted. One that runs out of steps may have up to 50 meV left. The size correction (after Kumagai and Oba) uses a static permittivity of 8.0 to 9.4 by axis. Of two sites it is on the one that is lowest at a charge of +3, by 0.28 eV in PBEsol. Its other charges were started only there, and on another site its levels may differ.", "The remaining notes are on the crystal's structure and ground state.", "The gap in r²SCAN is typically 20 to 30% too narrow, by our tests."], "structure": {"cell": {"a": 5.497, "b": 6.606, "c": 5.171}, "sites": [["Mg", "4a", 0.0849, 0.1234, 0], ["Ge", "4a", 0.0736, 0.6258, 0.0078], ["N", "4a", 0.0598, 0.6066, 0.3673], ["N", "4a", 0.1006, 0.1439, 0.406]], "relaxed_in": "r²SCAN", "starting_structure": "a calculated one from the Materials Project"}, "values": {"host_band_gap_eV": 4.14, "stable_charges": [3, 2, 1, 0, -1], "transition_levels": [{"charges": "+3/+2", "above_valence_band_eV": 0.42, "below_conduction_band_eV": 3.72}, {"charges": "+2/+1", "above_valence_band_eV": 0.52, "below_conduction_band_eV": 3.62}, {"charges": "+1/0", "above_valence_band_eV": 2.77, "below_conduction_band_eV": 1.38}, {"charges": "0/-1", "above_valence_band_eV": 3.34, "below_conduction_band_eV": 0.8}], "formation_energy_with_fermi_level_at_valence_band_top_eV": {"+3": -1.3, "+2": -0.89, "+1": -0.36, "0": 2.4, "-1": 5.74}, "formation_energy_with_fermi_level_in_mid_gap_eV": 1.71, "growth_for_these_energies": {"favours_the_defect": "most", "chemical_potentials_from_elements_at_0_K_eV": {"N": -1.05}, "in_equilibrium_with": ["elemental Ge", "solid Mg₃N₂ from the Materials Project"]}, "opposite_growth": {"chemical_potentials_from_elements_at_0_K_eV": {"N": -1.03}, "in_equilibrium_with": ["N₂ gas at 1000 K and 1 bar"], "adds_to_formation_energy_eV": 0.02}, "unpaired_electrons": {"+3": 0, "+2": 1, "+1": 0, "0": 1, "-1": 0}, "capture_of_a_carrier": {"charge_before": 0, "captures": "hole", "zero_phonon_line_eV": 2.77, "relaxation_energy_eV": 0.65, "mean_phonon_energy_meV": 60, "huang_rhys_factor": 10.8, "classical_barrier_to_nonradiative_capture_eV": 1.73, "emission_peak_if_radiative_eV": 2.12, "emission_width_at_300_K_eV": 0.51}}, "ground_state": {"method": "r²SCAN", "program": "our DFT code", "energy_above_hull_meV_per_atom": 0, "magnetic_order": "none"}, "notes_on_the_results": {"notes": ["Aligned by the mean electrostatic potential, HSE06's valence-band top lies 0.58 eV below r²SCAN's, and its conduction-band bottom 0.18 eV above r²SCAN's, whose gap is 3.38 eV with the supercell's settings. Unless it is said below, a deep level stays put while those edges move, so its depth changes by that edge's shift.", "At a charge of +3, its 2 nearest Ge (at first 1.87 Å away) move about 0.4 Å outwards, and its 2 nearest Mg (at first 2.10 Å away) move about 0.4 Å outwards. At a charge of +2, with one unpaired electron and 74% of the atoms' spin on two Ge and five N, its 2 nearest Ge (at first 1.87 Å away) move about 0.15 Å outwards, and its 2 nearest Mg (at first 2.10 Å away) move by 0.2 to 0.4 Å outwards. At a charge of +1, its 2 nearest Ge (at first 1.87 Å away) move about 0.05 Å inwards, and its 2 nearest Mg (at first 2.10 Å away) move about 0.15 Å outwards. At a charge of 0, with one unpaired electron and 74% of the atoms' spin on two Ge and two N, its 2 nearest Ge (at first 1.87 Å away) move about 0.05 Å inwards, and its 2 nearest Mg (at first 2.10 Å away) move about 0.05 Å outwards. At a charge of −1, its 2 nearest Ge (at first 1.87 Å away) move about 0.1 Å inwards, and its 2 nearest Mg (at first 2.10 Å away) move about 0.1 Å inwards.", "At a charge of 0 the defect can capture a hole from the valence-band top, which frees 2.77 eV. The atoms then move, by 2.2 amu^½ Å in mass-weighted distance, and give 0.65 eV to phonons, so the emission peaks at 2.12 eV. Of that relaxation, 0.20 eV is the correction for the cell's size, mostly for the ions' polarisation beyond it. The motion and its forces are only those within the cell. By the forces that set off that motion, the phonons' mean energy is 60 meV, and so the Huang–Rhys factor is 11. That makes the band 0.46 eV wide at half its height in the cold, and 0.51 eV at 300 K. The two states' parabolas cross 1.7 eV up, which is the classical barrier to capture without light. Any error in HSE06's gap passes into these energies. Stiff modes rule the phonons' mean energy, so the Huang–Rhys factor is a lower bound. In our tests in GaN, this method's emission peaks were 0.15 to 0.9 eV too low.", "N₂ is taken as no richer than at 1000 K and 1 bar, and all else is at 0 K. With the Fermi level less than 0.44 eV above the valence-band top its energy is below zero, so it would form until it had pushed the Fermi level back.", "The size correction reaches 1.7 eV, so the energy at a charge of +3 is less sure. The level (+3/+2) lies inside r²SCAN's own valence band, and would leave the gap if it moved with that edge to HSE06's. The level (+2/+1) lies inside r²SCAN's own valence band, and would leave the gap if it moved with that edge to HSE06's. The charge +2 is stable by only 0.05 eV, which is within this method's error, so it may not be stable at all. HSE06 often makes so wide a gap too narrow, by a few tenths of an eV or, in the widest, by over 2 eV, so levels may lie further from one edge or both than is given, and one just inside the true gap may be missed. The edges' error also passes into the formation energies of charged states, and of those with a shallow or localised carrier.", "The remaining notes are on the crystal's structure and ground state.", "An estimate puts this formula's other structure higher. It rests on a stored DFT result in our DFT code's r²SCAN+rVV10, shifted by a fit to the scale of our DFT code's r²SCAN. Only the shift depends on a structure that a learned potential relaxed."]}, "run_times": {"this_property": ["Our DFT code, r²SCAN single point (16 atoms, 54 k-points): 16 s on 4 vCPUs (AMD EPYC).", "Our DFT code, HSE06 single point with band energies (16 atoms, 36 k-points, bands at 1 k-point): 32 s on 16 vCPUs (Intel Xeon).", "Our DFT code, r²SCAN single point with band energies (16 atoms, 108 k-points, bands at 4 k-points): 24 s on 4 vCPUs (AMD EPYC).", "Our DFT code, r²SCAN DFPT Γ-point phonons, permittivity and Born charges with their ground state (16 atoms, 54 k-points, 54-point k-mesh for the density and further k-points of its own for the field's response): 37 s on 16 vCPUs (AMD EPYC).", "pydefect, finite-size charge corrections, 15 runs: 2 to 3 s each on 4 vCPUs (AMD EPYC), summing to 34 s.", "Its runs, timed or not, include those on the perfect crystal, and any on an element, but not those behind its hull of competing phases."]}}